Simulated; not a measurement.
{"formula": "Pt3Cu", "space_group": "R-3m", "property": "plasma frequency and Fermi velocity", "method": {"name": "r²SCAN", "program": "The DFT code and BoltzTraP2 26.3.1", "known_error": "In our tests on 28 metals, its plasma frequencies missed the measured ones by 13% in the median and were mostly too high, most of all in the magnets Fe and FeSn, at 1.7 and 2.6 times the measured."}, "notes": ["BoltzTraP2 interpolated the bands from 1064 irreducible k-points. The sums over the Fermi surface are at 300 K, without spin–orbit coupling. The plasma frequency is Drude's, unscreened. All electrons are taken to have one mean free path λ, which isn't calculated. Correlations that make electrons heavier are left out."], "structure": {"cell": {"a": 2.737, "c": 26.769}, "sites": [["Pt", "3a", 0, 0, 0], ["Pt", "6c", 0, 0, 0.2448], ["Cu", "3b", 0, 0, 0.5]], "relaxed_in": "r²SCAN", "starting_structure": "a calculated one from the Alexandria database"}, "values": {"plasma_frequency_eV": 7.28, "rms_fermi_velocity_1e5_m_per_s": 5.22, "resistivity_times_mean_free_path_1e-16_ohm_m2": 5.72, "lowest_plasma_frequency_eV": 4.99, "highest_plasma_frequency_eV": 8.19, "resistivity_times_mean_free_path_along_best_axis_1e-16_ohm_m2": 4.55, "resistivity_times_mean_free_path_along_worst_axis_1e-16_ohm_m2": 11.9}, "ground_state": {"method": "r²SCAN", "program": "dft", "energy_above_hull_meV_per_atom": 55, "magnetic_order": "none"}, "notes_on_the_results": {"notes": ["The plasma frequency is 8.19 eV in the ab plane and 4.99 along c, with a root mean square of 7.28. On their own k-mesh, these sums have 1.08 states per eV and atom at the Fermi level.", "The resistivity times λ is 4.55 × 10⁻¹⁶ Ω m² in the ab plane and 11.9 along c, with a harmonic mean of 5.72.", "The remaining notes are on the crystal's structure and ground state.", "The crystal lies 55 meV per atom above another structure of this formula, one from Alexandria in space group Cmmm."]}, "run_times": {"this_property": ["r²SCAN single point with band energies, 4 runs (4 atoms, 784 k-points): from 11 s (bands at 160 k-points) to 16 s (bands at 320 k-points) on 4 vCPUs (AMD EPYC), summing to 57 s.", "r²SCAN single point with band energies (4 atoms, 784 k-points, bands at 1,064 k-points): 7 s on 16 vCPUs (AMD EPYC).", "BoltzTraP2, band interpolation and Boltzmann transport, 3 runs (4 atoms, 9 bands): from 17 s (160 irreducible k-points) to 25 s (1,064 irreducible k-points) on 4 vCPUs (AMD EPYC), summing to 60 s.", "Together these used 9.7 vCPU-minutes."]}}